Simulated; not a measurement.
{"formula": "Sc5Sb3", "space_group": "Pnma", "property": "orbital make-up of the electronic states", "method": {"name": "r²SCAN, with Löwdin's projections of the states", "program": "our DFT code", "known_error": "In our tests on 61 crystals, our DFT code and VASP agreed within 0.05 eV on a centre and 1 point on a share nine times in ten, but another choice of orbitals often changes a share by 10 to 60% of itself, and typically moves a centre by 0.1 eV, or by 0.3 for an early metal's d and 0.7 for a metal's p."}, "notes": ["Our DFT code projects the states on free atoms' orbitals, made orthogonal by Löwdin's method, and our own script averages over energy, so counts and shares are approximate.", "A shell's centre is the mean energy of the middle 80% of its filled states, over all its element's atoms, and its marks are the means around their 10% and 90% points. Its count includes its share of the bonds, so a formally empty shell has one too.", "Energies are from the Fermi level, and states are counted down to −17 eV. A shell may have gaps between its marks, so its centre is a mean and needn't be a level. Weight in a distant band can pull a mark far out, and the centre too.", "Densities of states are of both spins, and are converged to about 5%, except beside narrow peaks and in dips. Those at the Fermi level are averaged over about 0.1 eV, so beside a steep edge they take in its tail.", "The rest of the states lies in shells that aren't named, such as most elements' outer s, or in no orbital, as between the atoms. Most metals' empty p shells aren't projected on, so their neighbours' counts and shares take in part of that weight.", "The d shell of Sc is wide enough to take in part of the neighbours' states, so its weight in the filled states and at the Fermi level can be too high.", "These states are calculated without spin–orbit coupling, which would split Sb 5p."], "caution": "The crystal's structure or ground state is in some doubt; see the notes after the results.", "values": {"filled_shells": {"Sc 3d": {"electrons_per_atom": 1.9, "centre_eV": -1.7, "lower_mark_eV": -5.4, "upper_mark_eV": -0.2}, "Sb 5s": {"electrons_per_atom": 1.6, "centre_eV": -10.08, "lower_mark_eV": -10.7, "upper_mark_eV": -8.6}, "Sb 5p": {"electrons_per_atom": 4.0, "centre_eV": -3.33, "lower_mark_eV": -4.9, "upper_mark_eV": -2.1}}, "states_at_the_fermi_level_per_eV_per_atom": 0.61, "mean_states_per_eV_per_atom_in_ranges_from_the_fermi_level": {"−1.5 to 0 eV": 0.5, "−0.3 to 0 eV": 0.78, "0 to 0.3 eV": 0.72, "0 to 1.5 eV": 0.88}, "shares_at_the_fermi_level_percent": {"Sc 3d": 88, "Sb 5p": 4, "the rest": 8}, "states_at_the_fermi_level_per_eV_per_atom_of_its_element": {"Sc 3d": 0.85, "Sb 5s": 0.004, "Sb 5p": 0.057}}, "structure": {"cell": {"a": 11.15, "b": 8.739, "c": 7.652}, "sites": [["Sc", "4c", 0.0056, 0.25, 0.026], ["Sc", "4c", 0.2306, 0.25, 0.324], ["Sc", "4c", 0.2874, 0.25, 0.8434], ["Sc", "8d", 0.0667, 0.0598, 0.6951], ["Sb", "4c", 0.477, 0.25, 0.0922], ["Sb", "8d", 0.1744, 0.5102, 0.0645]], "relaxed_in": "r²SCAN", "starting_structure": "a calculated one from the Materials Project"}, "ground_state": {"method": "r²SCAN", "program": "our DFT code", "energy_above_hull_meV_per_atom": 0, "magnetic_order": "antiferromagnetic", "kind_of_order_is_decided_in_this_method": false}, "notes_on_the_results": {"notes": ["Within 1.5 eV of the Fermi level the density of states, per eV and atom and averaged over about 0.1 eV, is highest (1.12) at +0.95 eV. Unaveraged, it is under 0.002, as in a gap or a very light band, from about −1.43 to −1.18 eV.", "The remaining notes are on the crystal's structure and ground state.", "Learned potentials relaxed some other structures of this formula and put them higher, and DFT didn't calculate them, so one may still be lower.", "The magnetic order is undecided, since the lowest states are too close to rank with confidence. DFT often gives a metal weak moments that the real one lacks, so this one's may not be real.", "Spin–orbit coupling takes the ground state's density of states at the Fermi level from 0.61 to 0.79 per eV per atom. So large a change may come from a sharp peak, and is then unreliable.", "The moments vanish in a run with spin–orbit coupling, so the magnetic order that is given may exist only without it."]}, "run_times": {"this_property": ["Our DFT code, r²SCAN single point with density of states (64 atoms, 36 k-points, 6×6×6 k-mesh for the density of states, spin-polarised): 27 min on 16 vCPUs (AMD EPYC)."]}}